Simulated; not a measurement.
{"material": "amorphous Al₀.₈Y₀.₂O₁.₅ on GaSb", "family": "amorphous insulators on silicon, germanium and other cubic channels", "design": {"channel": "GaSb", "host": "Al", "guest": "Y", "share": 0.2, "nitrogen": 0}, "what": "one periodic stack of amorphous Al₀.₈Y₀.₂O₁.₅ and GaSb(001), with two interfaces", "formula": "Al56Ga48Y14O117Sb40", "method": "A stack is periodic, with two abrupt interfaces on GaSb(001), and has no native oxide, interlayer, hydrogen or fixed charge. Both of the channel's faces end in Ga. The insulator has just enough extra anions to take the electrons of the faces' cut bonds. The insulator was melted and quenched between the faces by the learned potential PET-MAD, with every mass set to 25 u, under restraints that keep the channel whole, its back bonds free of anions, the anions apart and the film unpolarised. Then r²SCAN relaxed it for up to about eight steps at one k-point, with the channel's inner planes held, and lined up the two sides by the potentials at their atoms. The insulator's edges are medians over 6 cells of the glass alone, which PET-MAD quenched and r²SCAN relaxed. They are from PBE0 with 1/ε∞ of exact exchange, in one snapshot of PET-MAD's zero-point and 300 K vibrations. The channel's edges are HSE06's at r²SCAN's lattice, with the valence edge raised as spin–orbit coupling raises r²SCAN's. The code is our DFT code, but for the channel's lattice and spin–orbit shift and the glass's ε∞, which are VASP's.", "check_against_measurements": {"summary": "This method failed its check, against internal photoemission from one group on 12 channels and photoemission from seven groups on silicon. Between channels, a change in the insulator's conduction edge over the channel's valence edge was 0.68 eV off (root mean square), where 0.5 was allowed and predicting no change gives 0.70. A change of insulator was 0.69 eV off for electrons, against 0.64, and 0.87 for holes, against 0.92. Without silica, both were about twice as far off as predicting no change. Against internal photoemission, the conduction edges of insulators other than silica lay 0.5 eV too low on silicon, on average, and 0.5 eV too high on germanium. Barriers for holes were 0.7 eV too high on average, and Al₂O₃'s and HfO₂'s on silicon 0.9 to 2.3 eV too high. Nine of the alloy channels weren't compared, SiGe among them. The channel's gap, which the barrier for electrons subtracts, is unchecked, as are the density, the permittivity and the bonds.", "properties": {}}, "caveats": ["The potential feels no long-range field, and it sets where the ions near the interface end up, and so the interface's dipole. Melting eight pairs again in r²SCAN moved their mean barriers by up to 0.7 eV, and the standard errors leave that out.", "A stack has a gap if r²SCAN gives it over 0.3 eV at its one k-point. The others are averaged in, and the mean is unsound if they are the majority.", "By our own rule, a cell is partly crystallised if its cations' strongest Bragg peak is over half a perfect crystal's. Glassy ones have 0.15 to 0.4 of it, and some lie between.", "The hybrid's gaps of these glasses can miss those of real films by about 2 eV either way. Silica's is 9.9 eV against a measured 8.9 (Afanas'ev and Stesmans, 2000)."], "against_photoemission": "This very pair wasn't compared. In the check's Al₂O₃ on GaSb, the insulator's conduction edge over the channel's valence edge is within 0.1 eV of one group's measured value, and the barrier for holes is 1.14 eV above what follows from that group's gap of the insulator. This design may miss by another amount.", "this_stack": {"electron_barrier_ev": 2.062, "hole_barrier_ev": 4.314, "r2scan_gap_at_one_k_point_ev": 1.051}, "mean_of_all_stacks": {"electron_barrier_ev": 2.418, "hole_barrier_ev": 3.958, "percent_with_a_gap": 100.0}, "partly_crystallised": false, "strongest_bragg_peak_of_the_cations": 0.193, "mean_atom_of_the_channel_faces": {"bonds_to_insulator_anions": 2.188, "bonds_to_insulator_cations": 0.312, "bonds_along_the_face": 0.0, "share_with_under_four_bonds": 0.0}, "largest_force_left_ev_angstrom": 0.075, "quench_ps": 13.8, "structure_from_learned_potential": {"lattice_angstrom": [[12.272, 0.0, 0.0], [0.0, 12.272, 0.0], [0.0, 0.0, 31.874]], "sites_fractional": [["Ga", 0.0171, 0.9505, 0.4801], ["Ga", 0.2507, 0.2487, 0.4829], ["Ga", 0.9715, 0.4945, 0.4974], ["Ga", 0.2965, 0.7872, 0.4791], ["Ga", 0.5239, 0.968, 0.4928], ["Ga", 0.8149, 0.2808, 0.4781], ["Ga", 0.5478, 0.5091, 0.4656], ["Ga", 0.7178, 0.7301, 0.4844], ["Sb", 0.1173, 0.3817, 0.4416], ["Sb", 0.3858, 0.1167, 0.4394], ["Sb", 0.1476, 0.8685, 0.4266], ["Sb", 0.3791, 0.6205, 0.4337], ["Sb", 0.6448, 0.3524, 0.4265], ["Sb", 0.8857, 0.1054, 0.432], ["Sb", 0.6248, 0.869, 0.4317], ["Sb", 0.8773, 0.6321, 0.4393], ["Ga", 0.0054, 0.2541, 0.3875], ["Ga", 0.2614, 0.0112, 0.3843], ["Ga", 0.9966, 0.7478, 0.386], ["Ga", 0.2439, 0.4959, 0.3876], ["Ga", 0.4919, 0.2442, 0.3852], ["Ga", 0.7465, 0.9997, 0.3844], ["Ga", 0.4961, 0.7465, 0.3842], ["Ga", 0.7611, 0.5077, 0.3864], ["Sb", 0.125, 0.125, 0.3369], ["Sb", 0.375, 0.375, 0.3369], ["Sb", 0.125, 0.625, 0.3369], ["Sb", 0.375, 0.875, 0.3369], ["Sb", 0.625, 0.125, 0.3369], ["Sb", 0.875, 0.375, 0.3369], ["Sb", 0.625, 0.625, 0.3369], ["Sb", 0.875, 0.875, 0.3369], ["Ga", 0.0, 0.0, 0.2888], ["Ga", 0.25, 0.25, 0.2888], ["Ga", 0.0, 0.5, 0.2888], ["Ga", 0.25, 0.75, 0.2888], ["Ga", 0.5, 0.0, 0.2888], ["Ga", 0.75, 0.25, 0.2888], ["Ga", 0.5, 0.5, 0.2888], ["Ga", 0.75, 0.75, 0.2888], ["Sb", 0.125, 0.375, 0.2406], ["Sb", 0.375, 0.125, 0.2406], ["Sb", 0.125, 0.875, 0.2406], ["Sb", 0.375, 0.625, 0.2406], ["Sb", 0.625, 0.375, 0.2406], ["Sb", 0.875, 0.125, 0.2406], ["Sb", 0.625, 0.875, 0.2406], ["Sb", 0.875, 0.625, 0.2406], ["Ga", 0.0, 0.25, 0.1925], ["Ga", 0.25, 0.0, 0.1925], ["Ga", 0.0, 0.75, 0.1925], ["Ga", 0.25, 0.5, 0.1925], ["Ga", 0.5, 0.25, 0.1925], ["Ga", 0.75, 0.0, 0.1925], ["Ga", 0.5, 0.75, 0.1925], ["Ga", 0.75, 0.5, 0.1925], ["Sb", 0.125, 0.125, 0.1444], ["Sb", 0.375, 0.375, 0.1444], ["Sb", 0.125, 0.625, 0.1444], ["Sb", 0.375, 0.875, 0.1444], ["Sb", 0.625, 0.125, 0.1444], ["Sb", 0.875, 0.375, 0.1444], ["Sb", 0.625, 0.625, 0.1444], ["Sb", 0.875, 0.875, 0.1444], ["Ga", 0.9975, 0.0021, 0.0947], ["Ga", 0.2478, 0.2494, 0.0984], ["Ga", 0.9985, 0.4986, 0.0978], ["Ga", 0.254, 0.748, 0.096], ["Ga", 0.5069, 0.9961, 0.0971], ["Ga", 0.7493, 0.2515, 0.0932], ["Ga", 0.5043, 0.5022, 0.0962], ["Ga", 0.7475, 0.7498, 0.0926], ["Sb", 0.1214, 0.3715, 0.0505], ["Sb", 0.3651, 0.1124, 0.0547], ["Sb", 0.1259, 0.8686, 0.0493], ["Sb", 0.3906, 0.6408, 0.0454], ["Sb", 0.6329, 0.3925, 0.048], ["Sb", 0.8772, 0.1236, 0.0454], ["Sb", 0.6394, 0.8955, 0.0419], ["Sb", 0.8739, 0.6086, 0.0453], ["Ga", 0.9926, 0.2636, 0.9936], ["Ga", 0.2535, 0.9889, 0.001], ["Ga", 0.0349, 0.7098, 0.0061], ["Ga", 0.2403, 0.5154, 0.0107], ["Ga", 0.4878, 0.2558, 0.0199], ["Ga", 0.7903, 0.9888, 0.9814], ["Ga", 0.4773, 0.8165, 0.9968], ["Ga", 0.7995, 0.4681, 0.9842], ["O", 0.9505, 0.4344, 0.5534], ["O", 0.6233, 0.0271, 0.6199], ["O", 0.8767, 0.0283, 0.6646], ["Y", 0.5185, 0.2644, 0.5214], ["O", 0.7406, 0.1542, 0.7536], ["O", 0.3217, 0.9519, 0.7048], ["O", 0.2536, 0.623, 0.613], ["Y", 0.406, 0.9739, 0.9072], ["Al", 0.7956, 0.1209, 0.7021], ["O", 0.4955, 0.5743, 0.9013], ["Al", 0.6325, 0.4853, 0.686], ["O", 0.745, 0.8288, 0.6344], ["O", 0.2764, 0.4085, 0.8408], ["Al", 0.9248, 0.8551, 0.9298], ["Al", 0.8524, 0.4791, 0.7396], ["O", 0.1025, 0.2997, 0.9478], ["O", 0.2186, 0.846, 0.6475], ["O", 0.0429, 0.2468, 0.5923], ["O", 0.9545, 0.1643, 0.9362], ["O", 0.8461, 0.9189, 0.7376], ["O", 0.6797, 0.2429, 0.9029], ["O", 0.0745, 0.1782, 0.8635], ["O", 0.6572, 0.9746, 0.7859], ["Al", 0.758, 0.9745, 0.6358], ["O", 0.2655, 0.0172, 0.8615], ["O", 0.6646, 0.7591, 0.8642], ["O", 0.1897, 0.1899, 0.534], ["O", 0.1107, 0.2815, 0.7054], ["Al", 0.7964, 0.2494, 0.7894], ["Al", 0.1842, 0.2846, 0.852], ["Al", 0.5726, 0.0772, 0.5701], ["O", 0.618, 0.222, 0.5765], ["O", 0.5469, 0.6521, 0.8017], ["Al", 0.4492, 0.6995, 0.9109], ["O", 0.5869, 0.6423, 0.5872], ["Y", 0.5534, 0.8281, 0.8138], ["Al", 0.0119, 0.2741, 0.9018], ["O", 0.5462, 0.4446, 0.5206], ["O", 0.8759, 0.3494, 0.7698], ["Al", 0.5374, 0.7265, 0.7025], ["Al", 0.2503, 0.4987, 0.7997], ["Al", 0.0462, 0.5088, 0.8528], ["Al", 0.9818, 0.2935, 0.7358], ["Al", 0.1806, 0.2716, 0.5803], ["O", 0.37, 0.913, 0.9713], ["Al", 0.587, 0.1061, 0.668], ["Al", 0.6329, 0.094, 0.9051], ["O", 0.4311, 0.1239, 0.5601], ["O", 0.0653, 0.5305, 0.6249], ["O", 0.2415, 0.4338, 0.6674], ["Al", 0.9559, 0.6436, 0.9111], ["O", 0.2445, 0.1926, 0.6182], ["Al", 0.2469, 0.8386, 0.7884], ["Al", 0.968, 0.5502, 0.5858], ["O", 0.7757, 0.8603, 0.9416], ["O", 0.511, 0.0982, 0.7157], ["Y", 0.5865, 0.4711, 0.7915], ["Al", 0.9183, 0.3064, 0.5744], ["Al", 0.2892, 0.7302, 0.8597], ["O", 0.5255, 0.9389, 0.5537], ["O", 0.6437, 0.1161, 0.845], ["O", 0.9059, 0.5461, 0.8609], ["O", 0.9205, 0.7695, 0.8824], ["O", 0.6896, 0.4878, 0.8628], ["O", 0.747, 0.53, 0.7764], ["O", 0.2219, 0.403, 0.7534], ["O", 0.3928, 0.5705, 0.5477], ["Y", 0.5677, 0.1514, 0.7778], ["Al", 0.1213, 0.071, 0.5553], ["O", 0.2245, 0.724, 0.5274], ["O", 0.419, 0.0555, 0.788], ["O", 0.4858, 0.1337, 0.9053], ["Al", 0.1348, 0.9492, 0.8617], ["O", 0.7395, 0.7985, 0.5343], ["O", 0.2928, 0.6395, 0.8178], ["O", 0.3701, 0.2837, 0.9705], ["O", 0.008, 0.0506, 0.5227], ["O", 0.3785, 0.8995, 0.5024], ["O", 0.049, 0.9401, 0.9056], ["O", 0.2972, 0.6783, 0.9118], ["O", 0.6286, 0.0848, 0.5156], ["O", 0.5434, 0.4347, 0.7238], ["O", 0.573, 0.2104, 0.9769], ["Al", 0.7552, 0.3298, 0.6568], ["Al", 0.3802, 0.0638, 0.7317], ["O", 0.2565, 0.468, 0.9511], ["O", 0.2864, 0.1655, 0.7293], ["O", 0.0789, 0.0281, 0.6073], ["Al", 0.3574, 0.8856, 0.6558], ["O", 0.94, 0.9577, 0.9706], ["O", 0.8744, 0.3262, 0.8964], ["O", 0.1702, 0.0619, 0.963], ["O", 0.8122, 0.9364, 0.848], ["Y", 0.113, 0.6967, 0.6554], ["O", 0.8517, 0.3209, 0.9782], ["O", 0.4437, 0.3539, 0.5833], ["Al", 0.7038, 0.9194, 0.7368], ["Al", 0.9435, 0.927, 0.6977], ["O", 0.1509, 0.6241, 0.9844], ["O", 0.8894, 0.617, 0.7256], ["O", 0.9873, 0.8291, 0.5135], ["O", 0.6182, 0.8049, 0.7377], ["O", 0.4261, 0.6512, 0.7235], ["Al", 0.0835, 0.7413, 0.537], ["O", 0.1466, 0.5904, 0.7097], ["Al", 0.9243, 0.8596, 0.8359], ["O", 0.6992, 0.4522, 0.9399], ["O", 0.2858, 0.27, 0.8941], ["O", 0.3535, 0.3418, 0.5067], ["O", 0.385, 0.8034, 0.786], ["Al", 0.5455, 0.2997, 0.6139], ["Al", 0.5442, 0.576, 0.5442], ["Y", 0.7775, 0.6467, 0.8269], ["O", 0.0696, 0.9997, 0.7025], ["O", 0.416, 0.8029, 0.8714], ["O", 0.502, 0.3586, 0.8989], ["O", 0.7474, 0.0902, 0.9411], ["O", 0.851, 0.3263, 0.6198], ["Al", 0.0058, 0.1233, 0.8185], ["O", 0.1601, 0.806, 0.7456], ["Al", 0.1313, 0.4407, 0.707], ["O", 0.8224, 0.9813, 0.5847], ["O", 0.8619, 0.1447, 0.8195], ["O", 0.6897, 0.0063, 0.6919], ["Y", 0.8709, 0.8054, 0.5763], ["O", 0.6762, 0.3059, 0.8086], ["Al", 0.1968, 0.5904, 0.9332], ["O", 0.5874, 0.9546, 0.9001], ["O", 0.3933, 0.5043, 0.78], ["Y", 0.0472, 0.1528, 0.6576], ["Al", 0.2018, 0.4916, 0.6201], ["Al", 0.8053, 0.2301, 0.934], ["Al", 0.0373, 0.0434, 0.9455], ["Al", 0.1927, 0.2487, 0.7537], ["O", 0.6014, 0.6328, 0.4962], ["O", 0.3748, 0.9904, 0.6181], ["O", 0.7003, 0.2019, 0.6713], ["O", 0.9839, 0.7377, 0.9532], ["Al", 0.2913, 0.0766, 0.8111], ["O", 0.9092, 0.2098, 0.701], ["O", 0.3853, 0.7977, 0.5828], ["Al", 0.1514, 0.9061, 0.6043], ["Al", 0.8127, 0.4596, 0.8965], ["O", 0.0265, 0.9751, 0.8247], ["Al", 0.5926, 0.4782, 0.9053], ["O", 0.2272, 0.4089, 0.5754], ["O", 0.5393, 0.7732, 0.9435], ["Y", 0.8152, 0.0654, 0.5288], ["O", 0.1053, 0.5437, 0.8051], ["O", 0.076, 0.3757, 0.8671], ["O", 0.9924, 0.4367, 0.7222], ["Al", 0.2472, 0.3232, 0.9449], ["Al", 0.6108, 0.264, 0.8558], ["O", 0.2434, 0.2114, 0.809], ["O", 0.0141, 0.6172, 0.5384], ["Al", 0.658, 0.8324, 0.9117], ["O", 0.0704, 0.7914, 0.5897], ["Y", 0.5753, 0.8055, 0.6001], ["Y", 0.8117, 0.6858, 0.6715], ["Y", 0.3727, 0.4787, 0.7135], ["O", 0.4839, 0.2831, 0.8261], ["Al", 0.3722, 0.1353, 0.6119], ["Al", 0.1836, 0.9407, 0.7244], ["O", 0.9698, 0.7952, 0.6781], ["Al", 0.3163, 0.68, 0.5695], ["O", 0.4809, 0.8123, 0.6628], ["O", 0.8451, 0.2356, 0.5342], ["O", 0.0526, 0.2068, 0.7754], ["O", 0.8778, 0.6417, 0.6101], ["Y", 0.0352, 0.6674, 0.7578], ["Al", 0.3882, 0.3377, 0.8619], ["Al", 0.3596, 0.4281, 0.5505], ["O", 0.2216, 0.9587, 0.5585], ["O", 0.6319, 0.6277, 0.6814], ["O", 0.9169, 0.7488, 0.8014], ["O", 0.8805, 0.5398, 0.9375], ["O", 0.19, 0.822, 0.841], ["Al", 0.3716, 0.9326, 0.5601], ["O", 0.2222, 0.9811, 0.778], ["O", 0.7684, 0.4379, 0.6952], ["Al", 0.7543, 0.0395, 0.8211], ["O", 0.0908, 0.5935, 0.8961], ["Al", 0.4114, 0.6545, 0.7807], ["Al", 0.4835, 0.249, 0.9382], ["O", 0.8568, 0.4177, 0.4739], ["O", 0.4818, 0.1914, 0.6425], ["O", 0.6238, 0.3944, 0.6421]]}, "structure_after_r2scan": {"lattice_angstrom": [[12.272, 0.0, 0.0], [0.0, 12.272, 0.0], [0.0, 0.0, 31.874]], "sites_fractional": [["Ga", 0.0059, 0.9481, 0.4782], ["Ga", 0.2487, 0.247, 0.4818], ["Ga", 0.9711, 0.4929, 0.4949], ["Ga", 0.2932, 0.7838, 0.4779], ["Ga", 0.5157, 0.9731, 0.4905], ["Ga", 0.8117, 0.276, 0.476], ["Ga", 0.545, 0.5076, 0.4655], ["Ga", 0.7117, 0.7305, 0.4852], ["Sb", 0.1189, 0.3825, 0.4411], ["Sb", 0.3834, 0.1164, 0.439], ["Sb", 0.1449, 0.8678, 0.4271], ["Sb", 0.3802, 0.6198, 0.4333], ["Sb", 0.6446, 0.3548, 0.4262], ["Sb", 0.8839, 0.1022, 0.4311], ["Sb", 0.6225, 0.8693, 0.4322], ["Sb", 0.8737, 0.6339, 0.4406], ["Ga", 0.0059, 0.254, 0.3877], ["Ga", 0.2595, 0.009, 0.3841], ["Ga", 0.9962, 0.7469, 0.386], ["Ga", 0.2451, 0.4956, 0.3872], ["Ga", 0.4927, 0.2434, 0.3852], ["Ga", 0.7446, 0.9969, 0.384], ["Ga", 0.4965, 0.7469, 0.3838], ["Ga", 0.7628, 0.5088, 0.3863], ["Sb", 0.125, 0.125, 0.3369], ["Sb", 0.375, 0.375, 0.3369], ["Sb", 0.125, 0.625, 0.3369], ["Sb", 0.375, 0.875, 0.3369], ["Sb", 0.625, 0.125, 0.3369], ["Sb", 0.875, 0.375, 0.3369], ["Sb", 0.625, 0.625, 0.3369], ["Sb", 0.875, 0.875, 0.3369], ["Ga", 0.0, 0.0, 0.2888], ["Ga", 0.25, 0.25, 0.2888], ["Ga", 0.0, 0.5, 0.2888], ["Ga", 0.25, 0.75, 0.2888], ["Ga", 0.5, 0.0, 0.2888], ["Ga", 0.75, 0.25, 0.2888], ["Ga", 0.5, 0.5, 0.2888], ["Ga", 0.75, 0.75, 0.2888], ["Sb", 0.125, 0.375, 0.2406], ["Sb", 0.375, 0.125, 0.2406], ["Sb", 0.125, 0.875, 0.2406], ["Sb", 0.375, 0.625, 0.2406], ["Sb", 0.625, 0.375, 0.2406], ["Sb", 0.875, 0.125, 0.2406], ["Sb", 0.625, 0.875, 0.2406], ["Sb", 0.875, 0.625, 0.2406], ["Ga", 0.0, 0.25, 0.1925], ["Ga", 0.25, 0.0, 0.1925], ["Ga", 0.0, 0.75, 0.1925], ["Ga", 0.25, 0.5, 0.1925], ["Ga", 0.5, 0.25, 0.1925], ["Ga", 0.75, 0.0, 0.1925], ["Ga", 0.5, 0.75, 0.1925], ["Ga", 0.75, 0.5, 0.1925], ["Sb", 0.125, 0.125, 0.1444], ["Sb", 0.375, 0.375, 0.1444], ["Sb", 0.125, 0.625, 0.1444], ["Sb", 0.375, 0.875, 0.1444], ["Sb", 0.625, 0.125, 0.1444], ["Sb", 0.875, 0.375, 0.1444], ["Sb", 0.625, 0.625, 0.1444], ["Sb", 0.875, 0.875, 0.1444], ["Ga", 0.9971, 0.0016, 0.0945], ["Ga", 0.2448, 0.2518, 0.0979], ["Ga", 0.996, 0.5005, 0.0973], ["Ga", 0.254, 0.7472, 0.0953], ["Ga", 0.5023, 0.9982, 0.0965], ["Ga", 0.7546, 0.2486, 0.095], ["Ga", 0.5011, 0.506, 0.0956], ["Ga", 0.7466, 0.7496, 0.0918], ["Sb", 0.1143, 0.3705, 0.0493], ["Sb", 0.3593, 0.1137, 0.0534], ["Sb", 0.1239, 0.868, 0.0486], ["Sb", 0.3847, 0.6376, 0.0417], ["Sb", 0.6423, 0.395, 0.0506], ["Sb", 0.8726, 0.1198, 0.0436], ["Sb", 0.6315, 0.8927, 0.0402], ["Sb", 0.871, 0.6094, 0.0442], ["Ga", 0.9812, 0.2643, 0.9929], ["Ga", 0.2442, 0.9914, 0.999], ["Ga", 0.0304, 0.7114, 0.0046], ["Ga", 0.2313, 0.5127, 0.0082], ["Ga", 0.5079, 0.2462, 0.0288], ["Ga", 0.7726, 0.9841, 0.9796], ["Ga", 0.4681, 0.8154, 0.9938], ["Ga", 0.7905, 0.4663, 0.9841], ["O", 0.9396, 0.4361, 0.5507], ["O", 0.6148, 0.0254, 0.6184], ["O", 0.8698, 0.025, 0.6627], ["Y", 0.5158, 0.2628, 0.5199], ["O", 0.7338, 0.1506, 0.7478], ["O", 0.3159, 0.9527, 0.7035], ["O", 0.2501, 0.6199, 0.6114], ["Y", 0.3949, 0.9697, 0.9054], ["Al", 0.7894, 0.1214, 0.6974], ["O", 0.4966, 0.5738, 0.8957], ["Al", 0.6237, 0.4874, 0.6851], ["O", 0.74, 0.8261, 0.6333], ["O", 0.2662, 0.4112, 0.8404], ["Al", 0.9073, 0.8506, 0.9284], ["Al", 0.8424, 0.4784, 0.7392], ["O", 0.0797, 0.2968, 0.9461], ["O", 0.2163, 0.844, 0.6453], ["O", 0.0345, 0.251, 0.5918], ["O", 0.9363, 0.1566, 0.9317], ["O", 0.8383, 0.9077, 0.7342], ["O", 0.6628, 0.2469, 0.9044], ["O", 0.063, 0.1761, 0.8606], ["O", 0.6554, 0.9762, 0.7866], ["Al", 0.7486, 0.9717, 0.6346], ["O", 0.2549, 0.0186, 0.86], ["O", 0.6562, 0.7603, 0.8596], ["O", 0.1818, 0.1875, 0.5323], ["O", 0.1032, 0.2817, 0.7026], ["Al", 0.7897, 0.2438, 0.783], ["Al", 0.1731, 0.2858, 0.85], ["Al", 0.5655, 0.0774, 0.5689], ["O", 0.6107, 0.2222, 0.576], ["O", 0.5325, 0.6515, 0.7985], ["Al", 0.4407, 0.6946, 0.9069], ["O", 0.5799, 0.6379, 0.5876], ["Y", 0.5414, 0.8275, 0.8105], ["Al", 0.9955, 0.268, 0.8989], ["O", 0.5461, 0.4413, 0.5201], ["O", 0.8692, 0.3475, 0.7667], ["Al", 0.5308, 0.7304, 0.7012], ["Al", 0.237, 0.4973, 0.7979], ["Al", 0.028, 0.5053, 0.8511], ["Al", 0.9739, 0.2945, 0.7319], ["Al", 0.1723, 0.2696, 0.5785], ["O", 0.36, 0.9131, 0.9698], ["Al", 0.5795, 0.1049, 0.6667], ["Al", 0.6131, 0.1021, 0.9037], ["O", 0.4244, 0.1252, 0.5589], ["O", 0.0587, 0.5311, 0.6227], ["O", 0.2319, 0.4328, 0.6651], ["Al", 0.9431, 0.6396, 0.9112], ["O", 0.2363, 0.1913, 0.6165], ["Al", 0.2356, 0.8386, 0.7872], ["Al", 0.962, 0.5504, 0.5832], ["O", 0.7593, 0.8567, 0.9393], ["O", 0.5055, 0.0988, 0.7151], ["Y", 0.5692, 0.4704, 0.7905], ["Al", 0.91, 0.3092, 0.5728], ["Al", 0.2764, 0.727, 0.8573], ["O", 0.5191, 0.9404, 0.5514], ["O", 0.64, 0.1247, 0.8452], ["O", 0.8848, 0.5413, 0.8593], ["O", 0.9056, 0.7627, 0.8814], ["O", 0.6637, 0.4382, 0.8636], ["O", 0.7373, 0.5264, 0.7779], ["O", 0.209, 0.4011, 0.7521], ["O", 0.3887, 0.567, 0.5459], ["Y", 0.5653, 0.1487, 0.7783], ["Al", 0.1171, 0.0656, 0.5523], ["O", 0.2207, 0.722, 0.526], ["O", 0.4103, 0.061, 0.7874], ["O", 0.4667, 0.1304, 0.9092], ["Al", 0.1249, 0.9516, 0.8603], ["O", 0.7288, 0.7972, 0.5358], ["O", 0.275, 0.6427, 0.8132], ["O", 0.3301, 0.2614, 0.9734], ["O", 0.0001, 0.0465, 0.5219], ["O", 0.3737, 0.8976, 0.5003], ["O", 0.0342, 0.9352, 0.9029], ["O", 0.2883, 0.6681, 0.9082], ["O", 0.6221, 0.0875, 0.5144], ["O", 0.531, 0.4399, 0.722], ["O", 0.5557, 0.215, 0.9779], ["Al", 0.747, 0.3317, 0.6552], ["Al", 0.3741, 0.0653, 0.7306], ["O", 0.2392, 0.4614, 0.9494], ["O", 0.2744, 0.1611, 0.7278], ["O", 0.0754, 0.0263, 0.6049], ["Al", 0.3539, 0.8867, 0.6548], ["O", 0.9224, 0.9546, 0.9683], ["O", 0.8587, 0.3211, 0.8946], ["O", 0.152, 0.0563, 0.9619], ["O", 0.8098, 0.9385, 0.8514], ["Y", 0.111, 0.6957, 0.6536], ["O", 0.8389, 0.317, 0.9769], ["O", 0.4359, 0.3565, 0.5842], ["Al", 0.6975, 0.9224, 0.736], ["Al", 0.9371, 0.923, 0.6954], ["O", 0.1438, 0.6244, 0.9819], ["O", 0.8775, 0.6185, 0.7273], ["O", 0.9792, 0.8257, 0.5121], ["O", 0.6057, 0.8114, 0.738], ["O", 0.4161, 0.6569, 0.7204], ["Al", 0.0794, 0.7405, 0.5351], ["O", 0.1423, 0.5896, 0.7087], ["Al", 0.92, 0.8612, 0.837], ["O", 0.6881, 0.4649, 0.9401], ["O", 0.2675, 0.2697, 0.8929], ["O", 0.3514, 0.3392, 0.506], ["O", 0.3736, 0.8054, 0.7835], ["Al", 0.5379, 0.299, 0.6134], ["Al", 0.5403, 0.5716, 0.5441], ["Y", 0.7752, 0.6559, 0.8217], ["O", 0.0625, 0.9978, 0.7], ["O", 0.4038, 0.7977, 0.8683], ["O", 0.4644, 0.3638, 0.9123], ["O", 0.7277, 0.0887, 0.9407], ["O", 0.8404, 0.3347, 0.6173], ["Al", 0.9963, 0.1227, 0.8152], ["O", 0.1513, 0.8076, 0.7438], ["Al", 0.123, 0.4397, 0.705], ["O", 0.8129, 0.9806, 0.5837], ["O", 0.8521, 0.1421, 0.8156], ["O", 0.6827, 0.0049, 0.6897], ["Y", 0.8667, 0.807, 0.5752], ["O", 0.667, 0.2995, 0.7996], ["Al", 0.1843, 0.5849, 0.9305], ["O", 0.5754, 0.9574, 0.8947], ["O", 0.3772, 0.5078, 0.7766], ["Y", 0.044, 0.1516, 0.6549], ["Al", 0.1941, 0.4897, 0.6175], ["Al", 0.7924, 0.2245, 0.933], ["Al", 0.0201, 0.0389, 0.9431], ["Al", 0.1831, 0.248, 0.7515], ["O", 0.5989, 0.6301, 0.4966], ["O", 0.3672, 0.9889, 0.6159], ["O", 0.6935, 0.2009, 0.6669], ["O", 0.9696, 0.7356, 0.9527], ["Al", 0.2806, 0.0785, 0.8096], ["O", 0.9019, 0.212, 0.6962], ["O", 0.3837, 0.7941, 0.5798], ["Al", 0.1484, 0.9044, 0.6024], ["Al", 0.7976, 0.4534, 0.8965], ["O", 0.0184, 0.9756, 0.8226], ["Al", 0.5718, 0.463, 0.9088], ["O", 0.2195, 0.4064, 0.5731], ["O", 0.5259, 0.7757, 0.9393], ["Y", 0.8081, 0.0657, 0.5277], ["O", 0.0896, 0.5404, 0.8037], ["O", 0.0604, 0.3725, 0.8648], ["O", 0.9833, 0.4386, 0.719], ["Al", 0.2246, 0.3156, 0.9442], ["Al", 0.6265, 0.2896, 0.8533], ["O", 0.2318, 0.2128, 0.8069], ["O", 0.0159, 0.614, 0.5367], ["Al", 0.6452, 0.8347, 0.9071], ["O", 0.0665, 0.7903, 0.5879], ["Y", 0.5733, 0.8038, 0.5964], ["Y", 0.8073, 0.6837, 0.6697], ["Y", 0.3613, 0.4858, 0.7102], ["O", 0.4865, 0.3125, 0.8333], ["Al", 0.3644, 0.1338, 0.6102], ["Al", 0.1773, 0.9431, 0.7231], ["O", 0.9653, 0.7909, 0.6756], ["Al", 0.3128, 0.6769, 0.5676], ["O", 0.4779, 0.8148, 0.6605], ["O", 0.8401, 0.2348, 0.533], ["O", 0.0421, 0.205, 0.7719], ["O", 0.8717, 0.642, 0.6073], ["Y", 0.0289, 0.6672, 0.756], ["Al", 0.3767, 0.3465, 0.8671], ["Al", 0.3535, 0.4257, 0.5496], ["O", 0.2172, 0.955, 0.556], ["O", 0.6274, 0.6307, 0.6822], ["O", 0.9148, 0.7536, 0.8008], ["O", 0.8751, 0.5305, 0.9368], ["O", 0.179, 0.823, 0.8401], ["Al", 0.367, 0.9287, 0.5579], ["O", 0.2135, 0.9812, 0.7769], ["O", 0.7589, 0.4387, 0.6944], ["Al", 0.7468, 0.0389, 0.8248], ["O", 0.0756, 0.5899, 0.8941], ["Al", 0.3975, 0.657, 0.7773], ["Al", 0.4492, 0.2421, 0.9443], ["O", 0.8705, 0.405, 0.468], ["O", 0.474, 0.1886, 0.6411], ["O", 0.6147, 0.3948, 0.6417]]}, "definitions": "The barrier for holes is the channel's valence edge less the insulator's, and that for electrons is the insulator's conduction edge less the channel's. By our own rule, the glass's valence edge passes over one filled level for every 20 anions, which in oxides usually puts it 0.2 to 0.7 eV under the highest, and with nitrogen can put it further. Its conduction edge passes over up to as many empty levels that are spread over fewer than ten atoms.", "run_times": ["r²SCAN and HSE06 on the channel's crystal in our DFT code (8 atoms): 64 s on 16 vCPUs (AMD EPYC).", "melt, quench and vibrations of the glass with PET-MAD, 6 runs (115 atoms): 1,023 to 2,769 s each on 4 vCPUs (AMD EPYC, Intel Xeon).", "r²SCAN relaxation of the glass in our DFT code, 6 runs (115 atoms): 111 to 410 s each on 16 vCPUs (AMD EPYC, Intel Xeon).", "levels of the glass in our DFT code, once with HSE06 and twice with dielectric-dependent PBE0, 6 runs (115 atoms): 162 to 197 s each on 16 vCPUs (AMD EPYC).", "melt and quench of the insulator on the channel with PET-MAD, 10 runs (275 atoms): 1,035 to 1,740 s each on 16 vCPUs (AMD EPYC, Intel Xeon).", "r²SCAN relaxation of the stack in our DFT code, 10 runs (275 atoms): 276 to 1,028 s each on 16 vCPUs (AMD EPYC, Intel Xeon)."]}